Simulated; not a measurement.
{"subject": "A step of wet etching: the Ge–H bond of GeH(GeH₃)₂–H, attacked in water by water, helped by ethylenediamine, with 3 further water molecules", "context": "The cluster is a free molecule that stands for one site of germanium, with no lattice to hold it. The etchant is met in amine etchants and strippers. Clusters and etchants are crossed systematically, so this needn't be a workable etch, and one step's rate isn't a film's etch rate.", "cluster_smiles": "[GeH3][GeH:1]([GeH3])[H:2]", "etchant_smiles": "[OH2:3].NCCN", "numbered_atoms": "1 is the centre, 2 leaves it, and 3 or an atom like it attacks. Protons on N, O, S and halogens are free to move, so the names are of the starting forms.", "total_charge": 0, "method": {"search": "A learned potential (OrbMol-v2), with a correction for the solvent that we fitted to DFT, searched at random for the complexes, intermediates and saddles, with protons passing directly or by way of the other molecules. It kept only paths on which the named etchant breaks the named bond, though a water may bind the centre too, and which leave the cluster's other bonds whole. So an attack by another of the molecules, on another bond or on a capping group may be faster. Most of that search ran on a quicker network that we taught to copy the potential, which then refined the lowest. All structures are closed shells, so no path by way of radicals, or of the solid's own electrons and holes, was searched.", "structures_and_vibrations": "B3LYP-D4 in PySCF, in a C-PCM continuum of water with SMD's radii (but at least 2 Å for metals), then converged the lowest candidates, followed each saddle downhill to both its ends by relaxations in short steps, and gave the vibrations, by differences of its forces. Its basis is def2-SVP on H to F, and def2-TZVP on heavier atoms without the main groups' f functions, with diffuse functions on N, chalcogens and halogens. Every structure, vibration and energy here is from DFT or beyond. ", "energies": "Final energies are single points by PySCF, in the def2-TZVPD basis with density fitting, in SMD's continuum of water at 25 °C, with SMD18's radii for Br and I and at least 2 Å for each metal. Elements past Kr have def2's scalar-relativistic core potentials, and there is no other relativity, no spin–orbit coupling and no counterpoise correction. The second continuum is C-PCM, with 1.2 times the van der Waals radii (1.32 Å for H, and at least 2.4 Å for metals) and no surface tensions. The values in a vacuum are on the same structures. There most ions with two or more negative charges don't bind their last electrons, which only the basis holds in. CCSD(T) is a composite estimate of its basis limit in a vacuum, with ωB97M-V's solvation energy added: Hartree–Fock in quadruple zeta, MP2's correlation extrapolated from triple and quadruple zeta (both by PySCF), and Psi4's DLPNO-CCSD(T) less its local MP2 in triple zeta, with its normal cut-offs, but for a tight one on pairs and looser ones on triples. The bases are jun-cc-pV(n+d)Z for H, B to F and Al to Cl, cc-pwCVnZ for the d block, and aug-cc-pwCVnZ less its highest diffuse shell for the heavier p block, with core potentials from Cu on. The d block's outer cores and the heavier p block's d shells are correlated, and other cores are frozen. On 14 small reactions of ours, the local approximation was 0.014 eV (0.6% of their mean size) from canonical CCSD(T) on average, and at most 0.04 eV (3%), and bound every complex a little too weakly.", "charges_and_bond_orders": "Charges, Wiberg's bond orders (both in intrinsic atomic orbitals) and frontier levels are ωB97M-V's in SMD. Atoms are numbered by their lines in that point's own structure, and angles are in degrees.", "free_energies": "A free energy adds to each method's energy the zero-point and thermal terms of a rigid rotor and harmonic oscillator, with Grimme's free-rotor entropy for soft modes, at 1 mol/L. Each state is the lowest arrangement that was found for it, with no symmetry number or entropy of conformers, so values are for one bond. Changes of conformer and of hydrogen bonds, the moves of protons away from an intermediate's centre or within the reactants' and products' complexes, and a metal's uptake of water are all taken to be fast.", "barriers_and_rates": "The barrier is the largest rise in free energy along the path, from the separate reactants, their complex, or any intermediate that is reached before that rise's top. B3LYP-D4, with estimated thermal terms, judges which minima off the path are so reached. But where such a minimum seemed deep enough to raise the barrier, and its way in lay within about 30 kJ/mol of that top, ωB97M-V at 25 °C settles it for all methods. Every method's barrier is along the path that is lowest by ωB97M-V, which needn't be its own lowest. Rates are Eyring's, with no tunnelling or recrossing. The continuum is that of pure water at 25 °C at every temperature, which is a rough stand-in for a hot or concentrated bath, and its own entropy is counted in the energy. Bringing molecules together costs a gas's entropy here, so a barrier from the separate reactants probably grows too fast with temperature, by roughly 15 kJ/mol in 100 K, and these rates give no reliable activation energy."}, "known_errors": "These calculations missed their check against measurements, in every method. On 31 measured rates of molecules in water, ωB97M-V's barriers are 13 kJ/mol (17%) off on average, which is over a hundredfold in rate. It orders 49 of 53 clearly different pairs of molecules' rates rightly, but its differences are about as far off as the measured ones are large. Against 19 etch rates of Si, Ge and their compounds, each taken as one site's barrier, it's 27 kJ/mol (30%) off, and orders only 16 of 21 clear pairs rightly, so it doesn't predict selectivities. Its 22 activation energies are 30 kJ/mol (51%) too low on average. No molecule tested an oxidation, fluoride's attack on Si, or any bond of Si or Ge but Si–O, and nothing tested HfO₂, ZrO₂, a low-k film or any III–V compound but AlN. For bonds of Ge, ωB97M-V rightly makes SiGe slower than Si in TMAH, but with a barrier 40 kJ/mol (46%) too high. That of Ge in H₂O₂ is 57 (83%) too high, which wrongly makes it slower than Si there, though it really etches far faster. Water's own path also runs in such a bath, so a barrier above water's doesn't mean that this etchant slows the step. In our own tests, three new searches in place of the one, with an earlier and less thorough way of following them up, moved 102 barriers by 4 kJ/mol (6%) on average, 13 of them by over 10, and by at most 26. Converging and vibrating the structures again in a triple-zeta basis on every atom moved 21 smaller cases' barriers by 1.2 kJ/mol (1.4%) on average, and by at most 4. The forces leave out the grid's response. Adding it, on a finer grid, moved 34 structures' free energies by 0.3 kJ/mol on average (0.4% of a typical barrier), and by at most 3.", "separate_reactants": {"about": "The zero of every level is the cluster alone at 1 mol/L, and the etchant together with its waters at 1 mol/L, each in the continuum.", "cluster": {"centre": "Ge2", "centre's_charge": 0.15, "centre's_neighbours": [{"atoms": "Ge2–H7", "group": "H, which leaves", "length_ang": 1.546, "bond_order": 0.97, "charge": -0.08}, {"atoms": "Ge2–Ge1", "group": "GeH₃", "length_ang": 2.437, "bond_order": 0.99, "charge": 0.28, "angle_from_the_leaving_atom": 110}, {"atoms": "Ge2–Ge3", "group": "GeH₃", "length_ang": 2.437, "bond_order": 0.99, "charge": 0.28, "angle_from_the_leaving_atom": 110}, {"atoms": "Ge2–H8", "group": "H", "length_ang": 1.546, "bond_order": 0.97, "charge": -0.08, "angle_from_the_leaving_atom": 107}], "highest_filled_eV": -9.348, "lowest_empty_eV": 1.337}, "etchant_with_its_waters": {"molecules": "C₂H₈N₂ + 4 H₂O", "highest_filled_eV": -9.673}}, "mechanism": "associative: the centre takes a new group, and the bond breaks afterwards", "lowest_path_found": [{"point": "the reactants' complex", "molecules": "C₂H₈N₂ + Ge₃H₈ + 4 H₂O", "free_energy_at_25_C_kJ_per_mol": {"ωB97M-V": 23.3, "PBE0-D3(BJ)": 19.4, "r²SCAN-D4": 24.5, "LC-ωPBE-D3(BJ)": 19.4, "ωB97M-V in C-PCM": 39.4}, "energy_without_thermal_terms_by_ωB97M-V_kJ_per_mol": -27.5, "centre": "Ge2", "centre's_charge": 0.14, "centre's_neighbours": [{"atoms": "Ge2–H4", "group": "H, which leaves", "length_ang": 1.546, "bond_order": 0.97, "charge": -0.07}, {"atoms": "Ge2–Ge1", "group": "GeH₃", "length_ang": 2.437, "bond_order": 1.0, "charge": 0.27, "angle_from_the_leaving_atom": 109}, {"atoms": "Ge2–Ge3", "group": "GeH₃", "length_ang": 2.438, "bond_order": 0.99, "charge": 0.27, "angle_from_the_leaving_atom": 109}, {"atoms": "Ge2–H16", "group": "H", "length_ang": 1.547, "bond_order": 0.95, "charge": -0.09, "angle_from_the_leaving_atom": 106}]}, {"point": "saddle 1", "what": "Between the two ends of its descents, Ge2–O12 forms.", "unstable_mode_per_cm": "100i", "that_mode_mostly_changes": ["Ge2–O12"], "free_energy_at_25_C_kJ_per_mol": {"ωB97M-V": 130.3, "PBE0-D3(BJ)": 129.5, "r²SCAN-D4": 126.2, "LC-ωPBE-D3(BJ)": 135.9, "ωB97M-V in C-PCM": 140.4}, "energy_without_thermal_terms_by_ωB97M-V_kJ_per_mol": 75.9, "centre": "Ge2", "centre's_charge": 0.31, "centre's_neighbours": [{"atoms": "Ge2–H4", "group": "H, which leaves", "length_ang": 1.539, "bond_order": 0.94, "charge": -0.1}, {"atoms": "Ge2–Ge1", "group": "GeH₃", "length_ang": 2.552, "bond_order": 0.83, "charge": 0.08, "angle_from_the_leaving_atom": 97}, {"atoms": "Ge2–Ge3", "group": "GeH₃", "length_ang": 2.437, "bond_order": 0.97, "charge": 0.24, "angle_from_the_leaving_atom": 121}, {"atoms": "Ge2–O12", "group": "OH", "length_ang": 2.347, "bond_order": 0.22, "charge": -1.08, "hydrogen_bonds_accepted": 1, "angle_from_the_leaving_atom": 80}, {"atoms": "Ge2–H16", "group": "H", "length_ang": 1.543, "bond_order": 0.94, "charge": -0.09, "angle_from_the_leaving_atom": 117}]}, {"point": "intermediate 1", "what": "an adduct", "molecules": "Ge₃H₉O⁻ + C₂H₉N₂⁺ + 3 H₂O", "free_energy_at_25_C_kJ_per_mol": {"ωB97M-V": 127.1, "PBE0-D3(BJ)": 124.7, "r²SCAN-D4": 121.1, "LC-ωPBE-D3(BJ)": 136.4, "ωB97M-V in C-PCM": 129.5}, "energy_without_thermal_terms_by_ωB97M-V_kJ_per_mol": 71.5, "centre": "Ge2", "centre's_charge": 0.43, "centre's_neighbours": [{"atoms": "Ge2–H4", "group": "H, which leaves", "length_ang": 1.543, "bond_order": 0.92, "charge": -0.11}, {"atoms": "Ge2–Ge1", "group": "GeH₃", "length_ang": 2.702, "bond_order": 0.66, "charge": -0.06, "angle_from_the_leaving_atom": 89}, {"atoms": "Ge2–Ge3", "group": "GeH₃", "length_ang": 2.441, "bond_order": 0.96, "charge": 0.22, "angle_from_the_leaving_atom": 123}, {"atoms": "Ge2–O12", "group": "OH", "length_ang": 2.062, "bond_order": 0.38, "charge": -0.99, "hydrogen_bonds_accepted": 1, "angle_from_the_leaving_atom": 86}, {"atoms": "Ge2–H16", "group": "H", "length_ang": 1.547, "bond_order": 0.92, "charge": -0.11, "angle_from_the_leaving_atom": 119}]}, {"point": "held point 1", "what": "No lower saddle was found for this part, in which Ge2–H4 breaks. In its place this is the structure relaxed with Ge2–H4 held apart, from which DFT falls to the bonded side when it's let go.", "force_left_on_that_bond_eV_per_ang": 0.1, "free_energy_at_25_C_kJ_per_mol": {"ωB97M-V": 148.6, "PBE0-D3(BJ)": 147.4, "r²SCAN-D4": 145.2, "LC-ωPBE-D3(BJ)": 151.0, "ωB97M-V in C-PCM": 162.7}, "energy_without_thermal_terms_by_ωB97M-V_kJ_per_mol": 106.1, "centre": "Ge2", "centre's_charge": 0.55, "centre's_neighbours": [{"atoms": "Ge2–H4", "group": "H, which leaves", "length_ang": 3.107, "bond_order": 0.05, "charge": -0.56}, {"atoms": "Ge2–Ge1", "group": "GeH₃", "length_ang": 2.444, "bond_order": 0.96, "charge": 0.25, "angle_from_the_leaving_atom": 72}, {"atoms": "Ge2–Ge3", "group": "GeH₃", "length_ang": 2.439, "bond_order": 0.97, "charge": 0.27, "angle_from_the_leaving_atom": 78}, {"atoms": "Ge2–O12", "group": "OH", "length_ang": 1.857, "bond_order": 0.7, "charge": -0.9, "hydrogen_bonds_accepted": 0, "angle_from_the_leaving_atom": 179}, {"atoms": "Ge2–H16", "group": "H", "length_ang": 1.548, "bond_order": 0.93, "charge": -0.1, "angle_from_the_leaving_atom": 75}]}, {"point": "intermediate 2", "what": "an intermediate with the bond broken and a new group on the centre", "molecules": "Ge₃H₈O + C₂H₉N₂⁺ + H⁻ + 3 H₂O", "free_energy_at_25_C_kJ_per_mol": {"ωB97M-V": 140.1, "PBE0-D3(BJ)": 129.1, "r²SCAN-D4": 127.5, "LC-ωPBE-D3(BJ)": 138.0, "ωB97M-V in C-PCM": 155.6}, "energy_without_thermal_terms_by_ωB97M-V_kJ_per_mol": 81.2, "centre": "Ge2", "centre's_charge": 0.56, "centre's_neighbours": [{"atoms": "Ge2–H4", "group": "H, which leaves", "length_ang": 5.798, "bond_order": 0, "charge": -0.57}, {"atoms": "Ge2–Ge1", "group": "GeH₃", "length_ang": 2.443, "bond_order": 0.96, "charge": 0.25, "angle_from_the_leaving_atom": 63}, {"atoms": "Ge2–Ge3", "group": "GeH₃", "length_ang": 2.443, "bond_order": 0.97, "charge": 0.25, "angle_from_the_leaving_atom": 117}, {"atoms": "Ge2–O12", "group": "OH", "length_ang": 1.835, "bond_order": 0.74, "charge": -0.85, "hydrogen_bonds_accepted": 2, "angle_from_the_leaving_atom": 46}, {"atoms": "Ge2–H16", "group": "H", "length_ang": 1.547, "bond_order": 0.94, "charge": -0.09, "angle_from_the_leaving_atom": 129}]}, {"point": "saddle 2", "what": "Between the two ends of its descents, H29 moves from N9 to H4.", "unstable_mode_per_cm": "1174i", "that_mode_mostly_changes": ["H4–H29", "N9–H29"], "free_energy_at_25_C_kJ_per_mol": {"ωB97M-V": 135.4, "PBE0-D3(BJ)": 123.2, "r²SCAN-D4": 117.8, "LC-ωPBE-D3(BJ)": 133.5, "ωB97M-V in C-PCM": 147.0}, "energy_without_thermal_terms_by_ωB97M-V_kJ_per_mol": 86.5, "note": "By ωB97M-V, with the thermal terms, it lies under a neighbouring minimum, and so is no barrier from that side.", "centre": "Ge2", "centre's_charge": 0.57, "centre's_neighbours": [{"atoms": "Ge2–H4", "group": "H, which leaves", "length_ang": 5.681, "bond_order": 0, "charge": -0.45}, {"atoms": "Ge2–Ge1", "group": "GeH₃", "length_ang": 2.442, "bond_order": 0.96, "charge": 0.25, "angle_from_the_leaving_atom": 90}, {"atoms": "Ge2–Ge3", "group": "GeH₃", "length_ang": 2.438, "bond_order": 0.97, "charge": 0.26, "angle_from_the_leaving_atom": 72}, {"atoms": "Ge2–O12", "group": "OH", "length_ang": 1.831, "bond_order": 0.74, "charge": -0.86, "hydrogen_bonds_accepted": 2, "angle_from_the_leaving_atom": 49}, {"atoms": "Ge2–H16", "group": "H", "length_ang": 1.55, "bond_order": 0.93, "charge": -0.1, "angle_from_the_leaving_atom": 153}], "other_changing_bonds": [{"atoms": "H4–H29", "length_ang": 1.107, "bond_order": 0.42}, {"atoms": "N9–H29", "length_ang": 1.246, "bond_order": 0.47}]}, {"point": "the products' complex", "molecules": "Ge₃H₈O + C₂H₈N₂ + H₂ + 3 H₂O", "free_energy_at_25_C_kJ_per_mol": {"ωB97M-V": 26.3, "PBE0-D3(BJ)": 29.3, "r²SCAN-D4": 23.0, "LC-ωPBE-D3(BJ)": 25.8, "ωB97M-V in C-PCM": 31.9}, "energy_without_thermal_terms_by_ωB97M-V_kJ_per_mol": -6.6, "centre": "Ge2", "centre's_charge": 0.57, "centre's_neighbours": [{"atoms": "Ge2–H4", "group": "H₂, which leaves", "length_ang": 3.611, "bond_order": 0, "charge": -0.0}, {"atoms": "Ge2–Ge1", "group": "GeH₃", "length_ang": 2.443, "bond_order": 0.96, "charge": 0.24}, {"atoms": "Ge2–Ge3", "group": "GeH₃", "length_ang": 2.444, "bond_order": 0.96, "charge": 0.25}, {"atoms": "Ge2–O12", "group": "OH", "length_ang": 1.828, "bond_order": 0.75, "charge": -0.87, "hydrogen_bonds_accepted": 1}, {"atoms": "Ge2–H16", "group": "H", "length_ang": 1.548, "bond_order": 0.93, "charge": -0.09}], "imaginary_modes_counted_as_real_per_cm": ["35i"]}], "barrier": {"at_25_C_kJ_per_mol": {"ωB97M-V": 148.6, "PBE0-D3(BJ)": 147.4, "r²SCAN-D4": 145.2, "LC-ωPBE-D3(BJ)": 151.0, "ωB97M-V in C-PCM": 162.7}, "range_over_the_methods_kJ_per_mol": 17.5, "that_range_as_percent_of_ωB97M-V's_barrier": 12, "by_ωB97M-V_it_runs": "from the separate reactants to held point 1", "its_parts_by_ωB97M-V_kJ_per_mol": {"energy_in_a_vacuum": 163.1, "the_continuum": -57.0, "zero_point_energy": -6.5, "thermal_enthalpy": 3.1, "minus_T_times_entropy": 45.9}, "the_same_rise_by_the_structures'_B3LYP-D4_kJ_per_mol": 168.1}, "rates": [{"celsius": 25, "barrier_by_ωB97M-V_kJ_per_mol": 148.6, "log10_of_the_rate_per_second_with_1_mol_per_L_of_etchant": {"ωB97M-V": -13.2, "PBE0-D3(BJ)": -13.0, "r²SCAN-D4": -12.7, "LC-ωPBE-D3(BJ)": -13.7, "ωB97M-V in C-PCM": -15.7}, "log10_of_the_dilute_rate_constant_from_the_separate_reactants_by_ωB97M-V_L_per_mol_s": -13.2}, {"celsius": 80, "barrier_by_ωB97M-V_kJ_per_mol": 157.8, "log10_of_the_rate_per_second_with_1_mol_per_L_of_etchant": {"ωB97M-V": -10.5, "PBE0-D3(BJ)": -10.3, "r²SCAN-D4": -10.0, "LC-ωPBE-D3(BJ)": -10.8, "ωB97M-V in C-PCM": -12.6}}], "another_path": {"mechanism": "direct: no adduct of the new group was found to lie on the path", "points": ["the reactants' complex", {"point": "saddle 3", "what": "Between the two ends of its descents, Ge2–O5 forms, Ge2–H4 breaks, H20 moves from O5 to N9, H31 moves from O10 to H4 and H35 moves from O12 to O10.", "unstable_mode_per_cm": "826i", "that_mode_mostly_changes": ["O10–H31", "H4–H31"], "free_energy_at_25_C_kJ_per_mol": {"ωB97M-V": 159.3, "PBE0-D3(BJ)": 148.9, "r²SCAN-D4": 140.7, "LC-ωPBE-D3(BJ)": 156.7, "ωB97M-V in C-PCM": 164.6}, "energy_without_thermal_terms_by_ωB97M-V_kJ_per_mol": 112.3, "centre": "Ge2", "centre's_charge": 0.47, "centre's_neighbours": [{"atoms": "Ge2–H4", "group": "H₂, which leaves", "length_ang": 2.185, "bond_order": 0.19, "charge": -0.31}, {"atoms": "Ge2–Ge1", "group": "GeH₃", "length_ang": 2.441, "bond_order": 0.96, "charge": 0.25, "angle_from_the_leaving_atom": 84}, {"atoms": "Ge2–Ge3", "group": "GeH₃", "length_ang": 2.434, "bond_order": 0.97, "charge": 0.27, "angle_from_the_leaving_atom": 80}, {"atoms": "Ge2–O5", "group": "OH", "length_ang": 1.935, "bond_order": 0.56, "charge": -0.89, "hydrogen_bonds_accepted": 1, "angle_from_the_leaving_atom": 176}, {"atoms": "Ge2–H16", "group": "H", "length_ang": 1.546, "bond_order": 0.93, "charge": -0.09, "angle_from_the_leaving_atom": 80}], "other_changing_bonds": [{"atoms": "H4–H31", "length_ang": 0.974, "bond_order": 0.53}, {"atoms": "O10–H31", "length_ang": 1.298, "bond_order": 0.36}]}, "the products' complex"], "barrier_at_25_C_kJ_per_mol": {"ωB97M-V": 159.3, "PBE0-D3(BJ)": 148.9, "r²SCAN-D4": 140.7, "LC-ωPBE-D3(BJ)": 156.7, "ωB97M-V in C-PCM": 164.6}}, "net_reaction": {"about": "That bond's reaction with the neutral reagent, between separate molecules in the continuum with no explicit water, each at 1 mol/L but for water, which is pure. Against eight measured equilibria, ωB97M-V's net reactions are 28 kJ/mol (109%) too favourable for the four in which HF replaces a borate's OH, and 6 (47%) off on average for the rest.", "smiles": "O + [GeH3][GeH2][GeH3] >> [H][H] + [OH][GeH]([GeH3])[GeH3]", "free_energy_at_25_C_kJ_per_mol": {"ωB97M-V": 6.4, "PBE0-D3(BJ)": 11.6, "r²SCAN-D4": 1.1, "LC-ωPBE-D3(BJ)": 10.6, "CCSD(T)": 9.6, "ωB97M-V in C-PCM": 5.1}, "energy_without_thermal_terms_by_ωB97M-V_kJ_per_mol": 19.8}, "other_saddles_or_held_points": {"about": "These are the structures' own B3LYP-D4 energies, with no thermal terms, above the reactants' complex. None is on the paths above.", "list": [{"between": ["the reactants' complex", "intermediate 2"], "is_a_saddle": true, "energy_kJ_per_mol": 134.8, "changing_bonds_ang": ["Ge–H 2.11"]}]}, "starts_in_the_search": 9239, "doubts": ["Some of these results are doubtful; see the notes after them."], "series": ["Ge–H, with H or GeH₃ on the centre, in which what changes is the number of GeH₃ groups on the centre", "MH–H with two M′H₃ groups, in which what changes is the elements M and M′", "GeH(GeH₃)₂–H with each etchant"], "structures_ang": {"the separate cluster": ["Ge 0.078 -1.775 1.013", "Ge -0.942 0.286 0.205", "Ge 0.616 1.564 -1.163", "H 1.325 -1.458 1.865", "H -0.905 -2.591 1.881", "H 0.518 -2.656 -0.175", "H -2.202 -0.053 -0.624", "H -1.400 1.145 1.406", "H -0.028 2.865 -1.689", "H 1.074 0.728 -2.376", "H 1.867 1.945 -0.344"], "the reactants' complex": ["Ge 1.292 0.568 -3.209", "Ge 2.137 -1.014 -1.559", "Ge 0.882 -3.104 -1.515", "H 3.622 -1.321 -1.860", "O -1.491 -2.060 1.390", "N -0.157 1.834 0.253", "C -1.544 1.587 0.666", "C -2.429 0.915 -0.382", "N -1.954 -0.434 -0.723", "O 0.664 0.925 4.017", "O 0.933 -1.301 2.346", "O 1.070 3.107 2.306", "H 1.930 1.960 -3.012", "H -0.237 0.720 -3.096", "H 1.622 0.081 -4.635", "H 2.106 -0.345 -0.165", "H 1.011 -3.802 -0.145", "H -0.613 -2.867 -1.801", "H 1.427 -4.060 -2.597", "H -1.406 -2.951 1.019", "H -1.681 -1.460 0.590", "H 0.339 0.956 0.091", "H -0.130 2.349 -0.630", "H -1.521 0.975 1.582", "H -2.001 2.553 0.936", "H -3.448 0.827 0.026", "H -2.490 1.566 -1.275", "H -1.080 -0.383 -1.250", "H -2.620 -0.891 -1.350", "H 0.832 1.708 3.445", "H 0.753 0.154 3.412", "H 0.054 -1.585 1.981", "H 1.462 -1.079 1.564", "H 2.008 3.211 2.089", "H 0.657 2.661 1.492"], "saddle 1": ["Ge 1.355 -0.054 -3.958", "Ge 0.965 -1.543 -1.922", "Ge -1.466 -1.604 -2.093", "H 1.670 -0.640 -0.895", "O -1.139 2.887 2.388", "N -0.690 -0.917 1.617", "C 0.231 -0.504 2.682", "C 1.473 0.203 2.161", "N 1.175 1.491 1.466", "O -0.090 2.045 -1.053", "O -2.064 1.104 0.537", "O 0.776 -2.865 0.008", "H 0.775 -0.586 -5.307", "H 0.712 1.369 -3.843", "H 2.845 0.263 -4.304", "H 1.748 -2.765 -2.445", "H -1.859 -2.605 -3.207", "H -2.201 -2.035 -0.806", "H -2.023 -0.226 -2.520", "H -1.647 2.293 1.781", "H -1.453 2.667 3.278", "H -1.464 -1.433 2.040", "H -0.216 -1.595 0.986", "H 0.597 -1.365 3.272", "H -0.300 0.160 3.382", "H 2.029 -0.427 1.455", "H 2.131 0.439 3.008", "H 0.451 2.054 1.970", "H 2.023 2.066 1.397", "H -0.928 1.695 -0.666", "H 0.009 1.610 -1.914", "H -2.957 0.791 0.334", "H -1.544 0.295 0.905", "H 0.262 -3.652 -0.227", "H 0.818 1.381 0.495"], "intermediate 1": ["Ge 1.270 -0.126 -3.988", "Ge 0.969 -1.693 -1.807", "Ge -1.453 -1.627 -2.099", "H 1.745 -0.646 -0.982", "O -1.180 2.900 2.416", "N -0.701 -0.898 1.621", "C 0.207 -0.491 2.700", "C 1.454 0.221 2.198", "N 1.167 1.523 1.526", "O -0.004 1.988 -1.037", "O -2.052 1.135 0.520", "O 0.867 -2.789 -0.063", "H 0.578 -0.503 -5.353", "H 0.750 1.358 -3.828", "H 2.740 0.158 -4.486", "H 1.764 -2.824 -2.501", "H -1.836 -2.506 -3.315", "H -2.260 -2.147 -0.885", "H -1.947 -0.198 -2.415", "H -1.665 2.314 1.784", "H -1.518 2.662 3.292", "H -1.474 -1.431 2.026", "H -0.213 -1.552 0.987", "H 0.565 -1.355 3.289", "H -0.335 0.168 3.397", "H 2.011 -0.400 1.483", "H 2.109 0.437 3.053", "H 0.433 2.074 2.027", "H 2.015 2.100 1.485", "H -0.864 1.665 -0.677", "H 0.131 1.516 -1.875", "H -2.942 0.827 0.295", "H -1.548 0.323 0.897", "H 0.388 -3.615 -0.230", "H 0.829 1.433 0.544"], "held point 1": ["Ge 1.568 -3.206 2.741", "Ge -0.727 -3.021 1.918", "Ge -1.673 -0.774 1.859", "H 1.131 -1.591 -0.120", "O -0.434 -1.438 -1.978", "N -1.817 2.015 -1.449", "C -1.011 2.790 -0.511", "C 0.296 3.371 -1.050", "N 1.276 2.316 -1.432", "O 0.471 0.589 -3.542", "O 1.846 0.588 0.691", "O -1.830 -3.862 3.153", "H 2.164 -1.814 3.028", "H 1.569 -4.008 4.065", "H 2.480 -3.939 1.737", "H -0.934 -3.796 0.595", "H -0.674 0.256 2.420", "H -2.064 -0.362 0.430", "H -2.941 -0.742 2.742", "H 0.212 -1.505 -1.188", "H -1.281 -1.201 -1.570", "H -1.966 2.532 -2.317", "H -1.359 1.137 -1.696", "H -1.605 3.645 -0.148", "H -0.796 2.162 0.369", "H 0.110 3.990 -1.941", "H 0.772 3.999 -0.284", "H 1.491 1.676 -0.622", "H 2.163 2.736 -1.731", "H 0.141 -0.180 -3.005", "H 1.235 0.248 -4.030", "H 1.245 0.779 1.428", "H 1.545 -0.333 0.362", "H -1.547 -4.777 3.305", "H 0.945 1.719 -2.228"], "intermediate 2": ["Ge 2.012 -1.876 1.595", "Ge 2.140 0.553 1.375", "Ge 1.145 1.738 3.265", "H -1.481 -2.261 -2.172", "O 1.711 -0.209 -2.537", "N -1.050 2.398 0.319", "C -2.158 1.505 0.689", "C -2.329 0.365 -0.304", "N -1.229 -0.631 -0.247", "O -0.876 -0.262 -3.718", "O 0.931 -2.854 -2.124", "O 1.215 1.011 -0.143", "H 2.699 -2.321 2.903", "H 2.703 -2.589 0.414", "H 0.537 -2.326 1.641", "H 3.591 1.017 1.105", "H -0.288 1.227 3.514", "H 1.087 3.257 3.002", "H 1.984 1.487 4.534", "H 1.551 0.253 -1.679", "H 1.534 -1.160 -2.344", "H -0.906 3.097 1.052", "H 0.415 1.610 0.046", "H -1.955 1.095 1.691", "H -3.122 2.042 0.747", "H -3.267 -0.171 -0.104", "H -2.368 0.748 -1.335", "H -0.297 -0.187 -0.345", "H -1.334 -1.362 -1.044", "H 0.035 -0.112 -3.384", "H -1.175 -1.044 -3.181", "H -0.063 -2.665 -2.129", "H 1.122 -3.156 -1.222", "H -1.224 -1.136 0.647", "H -1.289 2.920 -0.528"], "saddle 2": ["Ge 0.082 -0.286 3.397", "Ge 1.453 1.102 1.928", "Ge 3.394 -0.084 1.051", "H -0.258 -1.919 -2.568", "O 1.445 1.436 -2.065", "N -2.214 1.443 0.810", "C -2.796 0.096 0.694", "C -2.287 -0.641 -0.538", "N -0.860 -1.013 -0.482", "O -0.656 0.480 -3.679", "O 2.195 -1.237 -2.451", "O 0.462 1.595 0.469", "H -1.226 0.428 3.795", "H 0.874 -0.611 4.680", "H -0.275 -1.611 2.694", "H 1.865 2.421 2.631", "H 4.427 -0.297 2.176", "H 4.064 0.697 -0.097", "H 2.965 -1.468 0.522", "H 1.091 1.501 -1.144", "H 1.812 0.526 -2.131", "H -2.468 1.857 1.709", "H -0.540 1.576 0.644", "H -2.535 -0.474 1.599", "H -3.899 0.128 0.638", "H -2.866 -1.566 -0.675", "H -2.432 -0.024 -1.438", "H -0.258 -0.196 -0.309", "H -0.519 -1.515 -1.570", "H 0.027 0.939 -3.138", "H -0.582 -0.451 -3.368", "H 1.258 -1.570 -2.508", "H 2.548 -1.635 -1.640", "H -0.679 -1.686 0.270", "H -2.610 2.056 0.094"], "the products' complex": ["Ge 2.861 0.455 0.520", "Ge 0.943 1.437 1.672", "Ge 0.049 -0.011 3.426", "H 1.616 3.871 -0.909", "O -0.060 1.755 -2.294", "N -2.671 0.356 0.705", "C -2.689 -1.115 0.745", "C -1.917 -1.732 -0.421", "N -0.472 -1.479 -0.425", "O 1.912 -0.030 -3.219", "O 0.902 -2.467 -2.517", "O -0.361 1.755 0.431", "H 4.068 0.395 1.481", "H 3.266 1.286 -0.715", "H 2.541 -0.980 0.058", "H 1.298 2.836 2.231", "H -1.407 0.366 3.770", "H 0.907 0.131 4.701", "H 0.083 -1.486 2.981", "H -0.099 1.723 -1.308", "H 0.644 1.123 -2.558", "H -3.124 0.733 1.539", "H -1.197 1.198 0.578", "H -2.233 -1.438 1.694", "H -3.721 -1.513 0.729", "H -2.079 -2.822 -0.406", "H -2.333 -1.363 -1.374", "H -0.286 -0.476 -0.475", "H 1.946 4.378 -0.447", "H 1.585 -0.939 -2.994", "H 2.699 0.094 -2.666", "H 0.344 -2.142 -1.727", "H 0.264 -2.791 -3.170", "H -0.055 -1.798 0.453", "H -3.224 0.687 -0.090"], "saddle 3": ["Ge -0.384 2.209 -0.644", "Ge -1.745 1.149 1.083", "Ge -0.880 -0.301 2.836", "H -0.809 2.630 2.389", "O -2.621 -0.228 0.044", "N 1.219 -1.014 -2.475", "C -0.200 -1.298 -2.732", "C -0.701 -2.503 -1.948", "N -0.818 -2.217 -0.491", "O 1.446 2.894 2.483", "O 1.800 -1.316 0.212", "O 2.855 0.878 1.556", "H -0.281 3.731 -0.412", "H 1.038 1.627 -0.704", "H -1.052 1.979 -2.020", "H -2.985 1.979 1.490", "H -1.117 -1.791 2.500", "H -1.620 0.014 4.155", "H 0.624 -0.085 3.066", "H -1.534 -1.454 -0.306", "H -2.996 0.140 -0.772", "H 1.466 -0.099 -2.856", "H 1.806 -1.695 -2.962", "H -0.401 -1.495 -3.800", "H -0.789 -0.411 -2.455", "H -0.027 -3.363 -2.074", "H -1.699 -2.792 -2.305", "H -1.118 -3.052 0.024", "H 0.088 -1.906 -0.078", "H 1.594 3.700 1.964", "H 0.158 2.746 2.425", "H 2.097 -0.494 0.666", "H 1.711 -1.092 -0.759", "H 3.566 1.263 1.023", "H 2.311 1.668 1.880"]}, "notes_on_the_results": {"doubts": ["The highest point of the climb is held point 1, and no saddle, so the barrier is only a rough one."]}, "run_times": ["search by a learned potential (OrbMol-v2) plus a model of solvation (35 atoms): 1,128 s on 32 vCPUs (AMD EPYC).", "convergence of saddles, with the descents to their ends, by B3LYP-D4 in C-PCM water, in PySCF, 5 runs (35 atoms): 545 to 2,940 s each on 16 vCPUs (AMD EPYC).", "relaxation of the lowest candidates by B3LYP-D4 in C-PCM water, in PySCF, 5 runs (35 atoms): 58 to 1,218 s each on 16 vCPUs (AMD EPYC, Intel Xeon).", "vibrations by B3LYP-D4 in C-PCM water, in PySCF, 8 runs (35 atoms): 958 to 2,021 s each on 32 vCPUs (AMD EPYC, Intel Xeon).", "def2-TZVPD single points in PySCF, in four functionals in SMD water, and in ωB97M-V also in C-PCM and a vacuum, 9 runs (35 atoms): 897 to 1,480 s each on 8 vCPUs (AMD EPYC, Intel Xeon).", "search by a learned potential (OrbMol-v2) plus a model of solvation, 3 runs (11 to 24 atoms): 18 to 1,442 s each on 16 vCPUs (AMD EPYC).", "relaxation of the lowest candidates by B3LYP-D4 in C-PCM water, in PySCF, 4 runs (2 to 12 atoms): 12 to 58 s each on 4 vCPUs (AMD EPYC).", "vibrations by B3LYP-D4 in C-PCM water, in PySCF, 3 runs (2 to 11 atoms): 4 to 227 s each on 4 vCPUs (AMD EPYC).", "relaxation of the lowest candidates by B3LYP-D4 in C-PCM water, in PySCF (24 atoms): 288 s on 8 vCPUs (Intel Xeon).", "vibrations by B3LYP-D4 in C-PCM water, in PySCF, 2 runs (12 to 24 atoms): 214 to 399 s each on 16 vCPUs (AMD EPYC).", "search by a learned potential (OrbMol-v2) plus a model of solvation, 2 runs (2 to 3 atoms): 10 to 13 s each on 4 vCPUs (AMD EPYC).", "def2-TZVPD single points in PySCF, in four functionals in SMD water, and in ωB97M-V also in C-PCM and a vacuum, 5 runs (2 to 24 atoms): 5 to 461 s each on 4 vCPUs (AMD EPYC)."]}